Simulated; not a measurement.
{"conductor": "Ir (fcc)", "boundary": "Σ5 (001) twist boundary", "disorientation_deg": 36.9, "guest": "S", "series": ["The resistance that guests add to the Σ5 (001) twist boundary of Ir (fcc)", "The resistance that S adds to conductors' grain boundaries"], "method": "Landauer transmission at zero bias between two semi-infinite perfect crystals, from plane-wave PAW DFT in our DFT code, in r²SCAN, PBEsol, LAK (the meta-GGA of Lebeda, Aschebrock and Kümmel) and PBEsol+SOC (with spin–orbit coupling), all on one structure. The junction's potential comes from a slab of 140 atoms, with about 15 Å or more of each crystal, k-points that span 38 Å or more, a Gaussian smearing of 0.1 eV and no search for lower electronic states. Each crystal's potential comes from a bulk run of its own. The plane waves fade out smoothly around 570 eV in r²SCAN, 330 eV in PBEsol, 570 eV in LAK and 330 eV in PBEsol+SOC. The conductance per area, G, is averaged over the electrons' energies at 300 K, with the atoms at rest, and is summed over 712 inequivalent k-points in r²SCAN, which the program refined. With G₁ and G₂ the perfect crystals' ballistic conductances, the specific resistance is 1/G − (1/G₁ + 1/G₂)/2, a formula that takes the arriving electrons' directions to be randomised. 1 fΩ m² is 10⁻¹⁵ Ω m². Those sizes and methods are of the cell with 2.71 guests per nm². The clean boundary has the same cutoffs, in its own repeat.", "structure_found_by": "The clean boundary is flat, ordered and at 0 K. 1,067 trials on interatomic potentials, ranked by the learned potential PET-MAD, proposed its forms. r²SCAN relaxed the best in a periodic bicrystal, whose boundaries are about 14 Å apart, and this is the lowest that ended soundly, or the simplest that ties with it. It was then set between two perfect crystals at r²SCAN's lattice, which were held at the offset of that bicrystal's grains, and r²SCAN relaxed the 23 Å between them again, in a slab with about 7 Å or more of each. At 1.35 guests per nm², a learned potential proposed the guest's sites, r²SCAN relaxed 10 of them, and the lowest sound one was taken. Each denser cell starts from that site in a smaller repeat, with no new search, so it needn't be the lowest form at its coverage, and whether it would form wasn't calculated. Every cell was relaxed as a bicrystal with guests at one of its two boundaries, whose grains could part and slide, and then between perfect crystals as the clean one was. The guests are an ordered array, and not a random one. The dilute guest had no moment over 0.1 μB, so no cell has spin.", "tests": "On 15 ordered grain boundaries in 11 conductors, 25 Å of each crystal in the slab changed the resistance by at most 0.5%. Relaxing a region about 10 Å thicker around each of those boundaries changed its resistance by at most 2%. As a second code, SIESTA with TBtrans repeated 200 of our smaller ordered boundaries in PBEsol, on the same structures and by the same formula. Of those, 95 had a guest, and 183 were drawn at random. It gave no result on 2 more. Our DFT code's whole resistance differed from SIESTA's by a median 1.3%, and by at most 20%. In seven null tests, in which the guest was the host's own atom in a shaken supercell, the resistance came within 1.5% of the clean boundary's, and our margin for a real change is twice that. Without the refined run, what the guests add in the main method moved by a median 0.2% of the clean boundary's resistance, and by at most 3%, in 51 cells of 19 cases. A null test at copper's coherent twin was then 3.6% off, so without that run the margin is 7% at a boundary that reflects under a tenth.", "lab_check": "We found no usable measurement of what a known amount of an impurity adds to a boundary's resistance. On elemental metals' clean boundaries this method missed its lab check, as in earlier studies, since real polycrystals resisted up to several times as much.", "the_dilute_site": {"about": "In r²SCAN, PBEsol and RPBE, on r²SCAN's structures, scaled to each method's lattice, at a fixed length and at 0 K. A negative energy favours the boundary over the guest's lowest site in the bulk. In 20 tests, twice the area moved such an energy by about 0.04 eV on average (3 to 6% of the mean size), and by 0.2 eV at most. The lab check above isn't of these energies.", "sort": "in place of Ir", "distance_from_the_boundary's_plane_A": 0.64, "segregation_energy_eV": {"r²SCAN": -1.75, "PBEsol": -1.63, "RPBE": -1.54}}, "by_coverage": [{"guests_per_nm2": 1.35, "guests'_spacing_along_their_rows_and_between_those_A": [8.6, 8.6], "doubts": ["Some of these results are doubtful; see the notes after them."], "results": {"r²SCAN": {"specific_resistance_fOhm_m2": 0.683, "conductance_per_fOhm_m2": 0.85, "perfect_crystal's_ballistic_conductance_per_fOhm_m2": 2.03, "percent_of_channels_reflected": 58.1, "percent_that_must_reflect_for_want_of_a_channel_at_the_same_wavevector_of_this_cell": 3.0, "program's_estimate_of_the_k_sum's_error_in_the_conductance_percent": 0.8}, "PBEsol": {"specific_resistance_fOhm_m2": 0.672, "conductance_per_fOhm_m2": 0.8608, "perfect_crystal's_ballistic_conductance_per_fOhm_m2": 2.04, "percent_of_channels_reflected": 57.8, "percent_that_must_reflect_for_want_of_a_channel_at_the_same_wavevector_of_this_cell": 3.0, "program's_estimate_of_the_k_sum's_error_in_the_conductance_percent": 0.6}, "LAK": {"specific_resistance_fOhm_m2": 0.712, "conductance_per_fOhm_m2": 0.8235, "perfect_crystal's_ballistic_conductance_per_fOhm_m2": 1.99, "percent_of_channels_reflected": 58.7, "percent_that_must_reflect_for_want_of_a_channel_at_the_same_wavevector_of_this_cell": 3.0, "program's_estimate_of_the_k_sum's_error_in_the_conductance_percent": 0.7}, "PBEsol+SOC": {"specific_resistance_fOhm_m2": 0.687, "conductance_per_fOhm_m2": 0.8288, "perfect_crystal's_ballistic_conductance_per_fOhm_m2": 1.92, "percent_of_channels_reflected": 56.9, "percent_that_must_reflect_for_want_of_a_channel_at_the_same_wavevector_of_this_cell": 4.0, "program's_estimate_of_the_k_sum's_error_in_the_conductance_percent": 0.5}}, "clean_boundary's_specific_resistance_fOhm_m2": {"r²SCAN": 0.604, "PBEsol": 0.601, "LAK": 0.623, "PBEsol+SOC": 0.612}, "added_resistance_fOhm_m2": {"r²SCAN": 0.079, "PBEsol": 0.071, "LAK": 0.089, "PBEsol+SOC": 0.075}, "added_as_percent_of_the_clean": {"r²SCAN": 13, "PBEsol": 12, "LAK": 14, "PBEsol+SOC": 12}, "agreement": "All 4 methods with a value have it raise the resistance, by 12% to 14%.", "in_r²SCAN": {"guest's_neighbours_within_1.25_times_its_shortest_bonds_A": {"Ir": [2.22, 2.24, 2.31, 2.36, 2.77]}, "widening_over_the_clean_boundary_A": 0.01, "grains'_slide_from_the_start_A": 0.12, "largest_change_in_a_distance_under_3.5_A_from_the_start_A": 0.07, "guest's_Bader_charge_e": -0.25}, "notes_on_the_results": {"doubts": ["In r²SCAN and PBEsol and LAK and PBEsol+SOC this cell or the clean one lacks the second, refined self-consistent run, so their difference is less sure."]}}, {"guests_per_nm2": 2.71, "guests'_spacing_along_their_rows_and_between_those_A": [6.1, 6.1], "doubts": ["Some of these results are doubtful; see the notes after them."], "results": {"r²SCAN": {"specific_resistance_fOhm_m2": 0.8, "conductance_per_fOhm_m2": 0.773, "perfect_crystal's_ballistic_conductance_per_fOhm_m2": 2.03, "percent_of_channels_reflected": 61.8, "percent_that_must_reflect_for_want_of_a_channel_at_the_same_wavevector_of_this_cell": 6.0, "program's_estimate_of_the_k_sum's_error_in_the_conductance_percent": 0.7}, "PBEsol": {"specific_resistance_fOhm_m2": 0.778, "conductance_per_fOhm_m2": 0.7888, "perfect_crystal's_ballistic_conductance_per_fOhm_m2": 2.04, "percent_of_channels_reflected": 61.3, "percent_that_must_reflect_for_want_of_a_channel_at_the_same_wavevector_of_this_cell": 6.0, "program's_estimate_of_the_k_sum's_error_in_the_conductance_percent": 0.5}, "LAK": {"specific_resistance_fOhm_m2": 0.844, "conductance_per_fOhm_m2": 0.7429, "perfect_crystal's_ballistic_conductance_per_fOhm_m2": 1.99, "percent_of_channels_reflected": 62.7, "percent_that_must_reflect_for_want_of_a_channel_at_the_same_wavevector_of_this_cell": 7.0, "program's_estimate_of_the_k_sum's_error_in_the_conductance_percent": 0.6}, "PBEsol+SOC": {"specific_resistance_fOhm_m2": 0.793, "conductance_per_fOhm_m2": 0.7617, "perfect_crystal's_ballistic_conductance_per_fOhm_m2": 1.92, "percent_of_channels_reflected": 60.4, "percent_that_must_reflect_for_want_of_a_channel_at_the_same_wavevector_of_this_cell": 6.0, "program's_estimate_of_the_k_sum's_error_in_the_conductance_percent": 0.6}}, "clean_boundary's_specific_resistance_fOhm_m2": {"r²SCAN": 0.604, "PBEsol": 0.601, "LAK": 0.623, "PBEsol+SOC": 0.612}, "added_resistance_fOhm_m2": {"r²SCAN": 0.196, "PBEsol": 0.177, "LAK": 0.221, "PBEsol+SOC": 0.181}, "added_as_percent_of_the_clean": {"r²SCAN": 32, "PBEsol": 29, "LAK": 35, "PBEsol+SOC": 30}, "agreement": "All 4 methods with a value have it raise the resistance, by 29% to 35%.", "in_r²SCAN": {"guest's_neighbours_within_1.25_times_its_shortest_bonds_A": {"Ir": [2.2, 2.24, 2.31, 2.32, 2.75]}, "widening_over_the_clean_boundary_A": 0.02, "grains'_slide_from_the_start_A": 0.43, "largest_change_in_a_distance_under_3.5_A_from_the_start_A": 0.35, "guest's_Bader_charge_e": -0.24}, "notes_on_the_results": {"doubts": ["From its start at the searched site the grains slid by 0.4 Å, and neighbours' distances changed by up to 0.3 Å. So the boundary has changed its form, and the added resistance includes that.", "In r²SCAN and PBEsol and LAK and PBEsol+SOC this cell or the clean one lacks the second, refined self-consistent run, so their difference is less sure."]}}], "the_boundary": {"about": "In r²SCAN, for the clean boundary in the periodic bicrystal. A bond joins atoms within 3.28 Å. An atom is disturbed if its neighbours lie, as a root mean square, over a tenth of the shortest bond from their places in either grain.", "lattice_constants_A": [3.845, 3.845, 3.845], "energy_J_m2": 1.34, "excess_volume_A3_per_A2": 0.26, "repeat's_area_A2": 37.0, "the_boundary's_plane_is": "no mirror or glide plane", "disturbed_atoms_per_nm2": 27.1, "net_bonds_missing_per_nm2": 21.6, "shortest_distances_A": {"bicrystal": {"Ir–Ir": 2.5}, "bulk": {"Ir–Ir": 2.72}}}, "structure_at_2.71_guests_per_nm2": {"guest's_place_among_the_atoms_between_counted_from_0": 30, "repeat_in_the_plane_A": [[6.0794, 0.0, 0.0], [0.0, 6.0794, 0.0]], "lower_crystal": {"fills_the_heights_below_A": 2.057, "vectors_A": [[-1.2159, 2.4318, 0.0], [-2.4318, -1.2159, 0.0], [1.8238, -0.6079, 1.9225]], "atoms_A": [["Ir", 5.475, 4.259, 6.864]]}, "atoms_between_A": [["Ir", 1.827, 5.475, 3.019], ["Ir", 5.475, 4.259, 3.014], ["Ir", 3.043, 3.043, 3.017], ["Ir", 0.612, 1.826, 3.019], ["Ir", 4.26, 0.61, 3.019], ["Ir", 3.651, 4.867, 4.936], ["Ir", 1.222, 3.652, 4.934], ["Ir", 4.87, 2.434, 4.936], ["Ir", 2.435, 1.219, 4.935], ["Ir", 0.003, 0.003, 4.937], ["Ir", 4.259, 0.607, 6.858], ["Ir", 5.471, 4.258, 6.858], ["Ir", 0.615, 1.834, 6.862], ["Ir", 1.823, 5.468, 6.865], ["Ir", 3.052, 3.039, 6.866], ["Ir", 4.872, 2.425, 8.774], ["Ir", 0.013, 0.0, 8.789], ["Ir", 2.423, 1.205, 8.782], ["Ir", 3.652, 4.872, 8.789], ["Ir", 1.216, 3.65, 8.793], ["Ir", 4.25, 0.622, 10.691], ["Ir", 5.478, 4.256, 10.701], ["Ir", 3.04, 3.015, 10.709], ["Ir", 1.833, 5.475, 10.721], ["Ir", 0.621, 1.834, 10.733], ["Ir", 4.886, 2.475, 12.526], ["Ir", 3.643, 4.854, 12.543], ["Ir", 1.258, 3.643, 12.61], ["Ir", 5.981, 6.047, 12.616], ["Ir", 2.615, 1.277, 12.818], ["S", 1.092, 0.779, 14.326], ["Ir", 3.059, 3.441, 14.733], ["Ir", 4.224, 5.93, 14.82], ["Ir", 0.635, 4.676, 14.927], ["Ir", 5.5, 2.253, 14.971], ["Ir", 3.639, 1.65, 16.735], ["Ir", 4.856, 4.085, 16.744], ["Ir", 1.259, 2.876, 16.763], ["Ir", 2.479, 5.277, 16.761], ["Ir", -0.008, 0.423, 16.825], ["Ir", 1.853, 1.03, 18.663], ["Ir", 4.257, 5.899, 18.678], ["Ir", 5.492, 2.264, 18.678], ["Ir", 3.06, 3.46, 18.681], ["Ir", 0.618, 4.689, 18.684], ["Ir", 3.662, 1.658, 20.593], ["Ir", 1.222, 2.85, 20.596], ["Ir", 2.456, 5.292, 20.597], ["Ir", 0.022, 0.418, 20.598], ["Ir", 4.883, 4.08, 20.615], ["Ir", 0.624, 4.68, 22.53], ["Ir", 5.486, 2.251, 22.528], ["Ir", 4.274, 5.901, 22.529], ["Ir", 3.055, 3.47, 22.524], ["Ir", 1.843, 1.033, 22.528], ["Ir", 2.448, 5.291, 24.443], ["Ir", 1.234, 2.858, 24.444], ["Ir", 0.017, 0.428, 24.444], ["Ir", 4.88, 4.073, 24.456], ["Ir", 3.663, 1.642, 24.443]], "upper_crystal": {"fills_the_heights_above_A": 25.405, "vectors_A": [[-2.4318, 1.2159, 0.0], [-1.2159, -2.4318, 0.0], [1.8238, 0.6079, 1.9225]], "atoms_A": [["Ir", 4.881, 4.073, 20.599]]}}, "run_times": ["r²SCAN relaxation between two leads, in our DFT code (100 atoms): 26 s on one H200.", "r²SCAN relaxation of a bicrystal and its third vector, in our DFT code, 2 runs (140 atoms): 241 to 653 s each on 32 vCPUs (AMD EPYC 9755, Intel Xeon).", "r²SCAN relaxation between two leads, in our DFT code, 2 runs (100 to 200 atoms): 663 to 770 s each on 32 vCPUs (AMD EPYC, Intel Xeon).", "r²SCAN transmission in our DFT code, in which at least one calculation stopped for want of memory: 872 s on 32 vCPUs (Intel Xeon).", "r²SCAN transmission in our DFT code, 2 runs (140 to 280 atoms): 175 to 556 s each on one H100.", "PBEsol transmission in our DFT code, 3 runs (140 to 280 atoms): 1,734 to 11,668 s each on 32 vCPUs (AMD EPYC, AMD EPYC 9755, Intel Xeon).", "LAK transmission in our DFT code, in which at least one calculation stopped for want of memory: 316 s on 32 vCPUs (Intel Xeon).", "LAK transmission in our DFT code, 2 runs (140 to 280 atoms): 201 to 721 s each on one H100.", "PBEsol+SOC transmission in our DFT code, 3 runs (140 to 280 atoms): 736 to 4,883 s each on one H100.", "r²SCAN relaxation of a bicrystal and its third vector, in our DFT code, 2 runs (70 atoms): 140 to 276 s each on 16 vCPUs (Intel Xeon 6975P-C).", "r²SCAN transmission in our DFT code (140 atoms): 5,717 s on 32 vCPUs (Intel Xeon).", "LAK transmission in our DFT code (140 atoms): 2,806 s on 32 vCPUs (AMD EPYC)."]}